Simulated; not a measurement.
{"formula": "LuCuAl", "space_group": "P-62m", "property": "Bader charges", "method": {"name": "r²SCAN, with Bader's analysis of the density", "program": "our DFT code", "known_error": "In our tests on over 100 crystals, our DFT code's and VASP's mean charges of an element differed by 0.01 e in the median, and by about 0.3 e at most, in perchlorates, where our DFT code's match a calculation with all the electrons."}, "notes": ["Sites are numbered by element in the order of the structure's list, and are given only where an element's atoms differ by 0.05 e or more.", "A Bader charge is not an oxidation state: in a salt it's usually smaller, and in an alloy it also counts how the atoms share the space.", "Our own script averages the atoms' charges, and gives any maximum of the density on a bond between two like atoms of a non-metal or metalloid to those atoms.", "Electrons between the atoms, as in an electride, count as an atom's unless the density has a maximum there."], "values": {"mean_charges_e": {"Lu": 1.52, "Cu": -1.97, "Al": 0.46}, "charges_of_unlike_sites_e": {"Cu1": -2.51, "Cu2": -1.71}, "mean_basin_volumes_Å3": {"Lu": 15.3, "Cu": 23.2, "Al": 15.0}}, "structure": {"cell": {"a": 6.876, "c": 3.927}, "sites": [["Lu", "3f", 0.4149, 0, 0], ["Cu", "1a", 0, 0, 0], ["Cu", "2d", "1/3", "2/3", 0.5], ["Al", "3g", 0.762, 0, 0.5]], "relaxed_in": "r²SCAN", "starting_structure": "a calculated one from the Open Quantum Materials Database"}, "ground_state": {"method": "r²SCAN", "program": "our DFT code", "energy_above_hull_meV_per_atom": 0, "magnetic_order": "none"}, "run_times": {"this_property": ["Our DFT code, r²SCAN single point with Bader charges (9 atoms, 832 k-points): 48 s on 4 vCPUs (AMD EPYC)."]}}